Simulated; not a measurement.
{"formula": "FeB", "space_group": "I4_1/amd", "property": "orbital make-up of the electronic states", "method": {"name": "r²SCAN, with Löwdin's projections of the states", "program": "our DFT code", "known_error": "In our tests on 61 crystals, our DFT code and VASP agreed within 0.05 eV on a centre and 1 point on a share nine times in ten, but another choice of orbitals often changes a share by 10 to 60% of itself, and typically moves a centre by 0.1 eV, or by 0.3 for an early metal's d and 0.7 for a metal's p."}, "notes": ["Our DFT code projects the states on free atoms' orbitals, made orthogonal by Löwdin's method, and our own script averages over energy, so counts and shares are approximate.", "A shell's centre is the mean energy of the middle 80% of its filled states, over all its element's atoms, and its marks are the means around their 10% and 90% points. Its count includes its share of the bonds, so a formally empty shell has one too.", "Energies are from the Fermi level, and states are counted down to −12 eV, or −17 for B 2p. A shell may have gaps between its marks, so its centre is a mean and needn't be a level. Weight in a distant band can pull a mark far out, and the centre too.", "Densities of states are of both spins, and are converged to about 5%, except beside narrow peaks and in dips. Those at the Fermi level are averaged over about 0.1 eV, so beside a steep edge they take in its tail.", "The rest of the states lies in shells that aren't named, such as most elements' outer s, or in no orbital, as between the atoms. Most metals' empty p shells aren't projected on, so their neighbours' counts and shares take in part of that weight.", "The remaining notes are on the crystal's structure and ground state.", "r²SCAN puts the magnetic metals Cr, Fe and Co too low in energy beside many of their compounds, so one that has been made can seem unstable, most of all where that element is among its competing phases.", "r²SCAN can give a metal moments that are too large, or that the real one lacks, and can choose the wrong order."], "structure": {"origin_choice": 2, "cell": {"a": 2.919, "c": 15.321}, "sites": [["Fe", "8e", 0, 0.25, 0.0736], ["B", "8e", 0, 0.25, 0.2173]], "relaxed_in": "r²SCAN", "starting_structure": "a calculated one from the Open Quantum Materials Database"}, "values": {"filled_shells": {"Fe 3d": {"electrons_per_atom": 6.7, "centre_eV": -3.27, "lower_mark_eV": -6.0, "upper_mark_eV": -1.0}, "B 2p": {"electrons_per_atom": 2.7, "centre_eV": -5.74, "lower_mark_eV": -10.3, "upper_mark_eV": -2.1}}, "states_at_the_fermi_level_per_eV_per_atom": 0.42, "mean_states_per_eV_per_atom_in_ranges_from_the_fermi_level": {"−1.5 to 0 eV": 0.39, "−0.3 to 0 eV": 0.53, "0 to 0.3 eV": 0.43, "0 to 1.5 eV": 0.62}, "shares_at_the_fermi_level_percent": {"Fe 3d": 82, "B 2p": 15, "the rest": 3}, "states_at_the_fermi_level_per_eV_per_atom_of_its_element": {"Fe 3d": 0.68, "B 2p": 0.13}}, "ground_state": {"method": "r²SCAN", "program": "our DFT code", "energy_above_hull_meV_per_atom": 8, "magnetic_order": "ferromagnetic"}, "notes_on_the_results": {"notes": ["Within 1.5 eV of the Fermi level the density of states, per eV and atom and averaged over about 0.1 eV, is highest (0.82) at the upper end of that range. Within 1.5 eV of the Fermi level it is lowest (0.29) at −1.00 eV.", "The remaining notes are on the crystal's structure and ground state.", "The crystal lies 8 meV per atom above another structure of this formula, one from the Materials Project in space group Cmcm."]}, "run_times": {"this_property": ["Our DFT code, r²SCAN single point with density of states (8 atoms, 12×12×12 k-mesh, 23×23×23 k-mesh for the density of states, spin-polarised): 49 s on 16 vCPUs (AMD EPYC)."]}}